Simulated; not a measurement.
{"material": "HfO2 with Ba on 3.12% of the cation sites and Nb on 6.25% of the cation sites, stress-free", "series": ["Fluorite oxides with 1 Ba on cation sites and 2 Nb on cation sites, in a cell of 32 formula units, stress-free: the host changes", "HfO2 with 1 X on cation sites and 2 Nb on cation sites, in a cell of 32 formula units, stress-free: the element X changes", "HfO2 with n Ba on cation sites and 2n Nb on cation sites, in a cell of 32 formula units, stress-free: the number n changes"], "method": "Plane-wave PAW DFT in our DFT code, with static nuclei, in a neutral periodic cell of 32 formula units, Hf29Nb2BaO64. Structures were searched with the learned potential PET-MAD, which also proposed the steps, and relaxed on r²SCAN+rVV10's forces at the k-point (¼, ¼, ¼). Values in r²SCAN, PBEsol and LDA are each relaxed again in that functional, on its own lattice, and HSE06's are single points on the r²SCAN+rVV10 structures. Energies, gaps and charges are taken on four k-points that include Γ, after a search for lower electronic states, which also tries spin in the main method, and in the others if the gap is narrow. A gap is between the last filled and the first empty level there, a defect's included. The smooth cutoff is centred at 570 eV, or 510 eV in HSE06. The cell's edges are free and its angles held, but for the monoclinic phase's own. The polar phase's long axis is a, its polar and spacer layers alternate along b, and its polar axis is c. Space groups are those of the pure oxides. Each phase was tested for a plateau by relaxing its atoms further, towards 0.001 eV/Å, and then its cell if they moved, and any fall of over 0.5 meV per formula unit was kept. The cations are in one fixed quasi-random arrangement. VASP 6.6.1 repeated the r²SCAN+rVV10 points at (¼, ¼, ¼) and 600 eV. Coordinations are Hoppe's effective ones, with their weighted bond lengths. The search for the tetragonal phase leans against forms in which Hf and Zr lose their eighth bond, and of two searches for a sevenfold phase, one that keeps it whole is preferred to one that half collapses. Two cells' levels are lined up by the mean electrostatic potential at their O atoms. There is no vibrational, surface or interface energy.", "known_errors": ["The checks against measurements give mean differences, for r²SCAN+rVV10 unless another method is named. Our marks were set beforehand. A value's is in brackets, and changes between compositions or stresses have to be within 50% of their size, with 80% going the right way.", "The polar phase's lattice constants, against measured ones of HfO2 with Ce, Y or Zr and of ZrO2: 0.6% off on 16 values (mark 1%). This met our marks.", "The HSE06 gap, against a film of Hf0.5Zr0.5O2: 6% too high on 1 value (mark 10%). This met our marks.", "The tetragonal phase's energy over the monoclinic's at 0 K, against the heats of that change in hot HfO2 and ZrO2: 28% too high on 2 values (mark 30%); the change is 98% off. This missed our marks.", "Whether the dopants with which one lab found a high remanent polarisation (Y, La, Sr, Ba, Nd, Sm and Er) favour polar over monoclinic HfO2, at 6.25%, more than those with a low one (Al, Ga, In, Mg, Co and Ni): 42 of 42 pairs go the right way. This met our marks. The order within either group wasn't tested.", "Which way HfO2's phases move with more Y, Sr, Ba, Mg or Ce, against experiment: 5 of 6 go the right way. This met our marks. The wrong one is Mg's.", "Other dopants weren't checked, nor the effects of vacancies or strain.", "VASP's r²SCAN+rVV10 differs by 6% on 23 energies (of 36 meV per formula unit on average).", "In undoped crystals, on 33 energies (of 47 meV per formula unit on average), the differences from the RPA are 6% for r²SCAN+rVV10, 33% for r²SCAN, 13% for PBEsol, 35% for LDA and 50% for HSE06.", "A doped cell's stress-free phases are searched twice, the second time harder. So a lower form may remain.", "Another quasi-random arrangement of the dopants changed 84 energies between phases by 24% on average, and 28 meV per formula unit at most."], "doubts": ["Some of these results are doubtful; see the notes after them."], "energy_over_the_polar_phase_meV_per_formula_unit": {"monoclinic (P2₁/c)": {"r²SCAN+rVV10": -35.3, "r²SCAN": -50.9, "PBEsol": -50.9, "LDA": -40.5, "HSE06": -58.5, "r²SCAN+rVV10 in VASP": -36.6, "methods_agree_on_the_sign": "yes"}, "antipolar orthorhombic (Pbca)": {"r²SCAN+rVV10": -20.7, "r²SCAN": -16.3, "PBEsol": -17.4, "LDA": -19.8, "HSE06": -13.7, "r²SCAN+rVV10 in VASP": -21.9, "methods_agree_on_the_sign": "yes"}, "tetragonal (P4₂/nmc)": {"r²SCAN+rVV10": 43.1, "r²SCAN": 43.0, "PBEsol": 39.3, "LDA": 37.0, "HSE06": 36.2, "r²SCAN+rVV10 in VASP": 43.5, "methods_agree_on_the_sign": "yes"}, "non-polar orthorhombic (Pbcn)": {"r²SCAN+rVV10": 44.1, "r²SCAN": 2.6, "PBEsol": 42.1, "HSE06": -19.3, "r²SCAN+rVV10 in VASP": 52.2, "methods_agree_on_the_sign": "no among these, but there is no value in LDA"}}, "lowest_of_these": {"r²SCAN+rVV10": "monoclinic", "r²SCAN": "monoclinic", "PBEsol": "monoclinic", "LDA": "monoclinic", "HSE06": "monoclinic", "r²SCAN+rVV10 in VASP": "monoclinic"}, "r²SCAN+rVV10_over_the_polar_phase_in_two_other_quasi_random_arrangements_searched_once_meV_per_formula_unit": [{"monoclinic": -35.6, "antipolar": -21.5, "tetragonal": 40.8, "Pbcn": 22.6}, {"monoclinic": -38.5, "antipolar": -16.5, "tetragonal": 52.4, "Pbcn": 27.7}], "changes": {"from": "HfO2, stress-free", "the monoclinic (P2₁/c) phase's energy over the polar phase's, in meV per formula unit": {"r²SCAN+rVV10": 8.9, "r²SCAN": 10.8, "PBEsol": 9.9, "LDA": 9.1, "HSE06": 10.8, "methods_agree_on_the_sign": "yes"}, "the antipolar orthorhombic (Pbca) phase's energy over the polar phase's, in meV per formula unit": {"r²SCAN+rVV10": -0.9, "r²SCAN": -0.3, "PBEsol": -0.7, "LDA": -1.2, "HSE06": -0.3, "methods_agree_on_the_sign": "too close to tell"}, "the tetragonal (P4₂/nmc) phase's energy over the polar phase's, in meV per formula unit": {"r²SCAN+rVV10": -38.2, "r²SCAN": -39.7, "PBEsol": -36.0, "LDA": -31.3, "HSE06": -41.0, "methods_agree_on_the_sign": "yes"}, "the non-polar orthorhombic (Pbcn) phase's energy over the polar phase's, in meV per formula unit": {"r²SCAN+rVV10": -21.8, "r²SCAN": -17.8, "PBEsol": -20.5, "HSE06": -15.2, "methods_agree_on_the_sign": "yes among these, but there is no value in LDA"}, "the polar phase's gap, in eV": {"r²SCAN+rVV10": -1.81, "r²SCAN": -1.76, "PBEsol": -1.57, "LDA": -1.6, "HSE06": -1.88, "methods_agree_on_the_sign": "yes"}, "the polar phase's last filled and first empty levels, in eV": {"HSE06": [0.38, -1.5]}}, "phases": {"polar orthorhombic (Pca2₁)": {"search": "PET-MAD relaxed 51 starts, of which 51 kept this phase, and r²SCAN+rVV10 refined 2.", "r²SCAN+rVV10": {"a_b_c_A": [5.25, 5.038, 5.065], "volume_per_cation_site_A3": 33.49, "by_element": {"Nb": {"coordination": 6.6, "bond_A": 2.05, "bader_charge_e": 2.88}, "Hf": {"coordination": 6.7, "bond_A": 2.131, "bader_charge_e": 2.73}, "Ba": {"coordination": 6.9, "bond_A": 2.482, "bader_charge_e": 1.54}, "O": {"coordination": 3.3, "bond_A": 2.125, "bader_charge_e": -1.35}}, "mean_anion_shifts_from_fluorite_A": {"tetragonal_along_a": 0.355, "polar_along_c": 0.291, "antipolar_along_c": 0.289}, "rms_shift_from_the_pure_phase_A": 0.12}, "r²SCAN": {"a_b_c_A": [5.269, 5.05, 5.082]}, "PBEsol": {"a_b_c_A": [5.246, 5.037, 5.063]}, "LDA": {"a_b_c_A": [5.198, 4.997, 5.017]}, "gap_eV": {"r²SCAN+rVV10": 3.17, "r²SCAN": 3.22, "PBEsol": 2.81, "LDA": 2.77, "HSE06": 4.26}}, "monoclinic (P2₁/c)": {"search": "PET-MAD relaxed 51 starts, of which 51 kept this phase, and r²SCAN+rVV10 refined 3.", "r²SCAN+rVV10": {"a_b_c_A": [5.26, 5.107, 5.201], "angles_deg": [90.0, 90.0, 98.9], "volume_per_cation_site_A3": 34.51, "by_element": {"Nb": {"coordination": 6.6, "bond_A": 2.046, "bader_charge_e": 2.88}, "Hf": {"coordination": 6.7, "bond_A": 2.127, "bader_charge_e": 2.72}, "Ba": {"coordination": 6.7, "bond_A": 2.47, "bader_charge_e": 1.53}, "O": {"coordination": 3.3, "bond_A": 2.123, "bader_charge_e": -1.35}}}, "r²SCAN": {"a_b_c_A": [5.3, 5.133, 5.199], "angles_deg": [90.0, 90.0, 99.1]}, "PBEsol": {"a_b_c_A": [5.272, 5.113, 5.194], "angles_deg": [90.0, 90.0, 99.3]}, "LDA": {"a_b_c_A": [5.212, 5.063, 5.159], "angles_deg": [90.0, 90.0, 99.2]}, "gap_eV": {"r²SCAN+rVV10": 3.16, "r²SCAN": 3.13, "PBEsol": 2.76, "LDA": 2.78, "HSE06": 4.26}, "last_filled_and_first_empty_levels'_shifts_from_the_polar_phase_eV": {"HSE06": [0.05, 0.04]}}, "antipolar orthorhombic (Pbca)": {"search": "PET-MAD relaxed 51 starts, of which 51 kept this phase, and r²SCAN+rVV10 refined 2.", "r²SCAN+rVV10": {"a_b_c_A": [5.236, 5.008, 5.069], "volume_per_cation_site_A3": 33.22, "by_element": {"Nb": {"coordination": 6.6, "bond_A": 2.048, "bader_charge_e": 2.88}, "Hf": {"coordination": 6.8, "bond_A": 2.135, "bader_charge_e": 2.73}, "Ba": {"coordination": 7.0, "bond_A": 2.49, "bader_charge_e": 1.54}, "O": {"coordination": 3.3, "bond_A": 2.127, "bader_charge_e": -1.35}}}, "r²SCAN": {"a_b_c_A": [5.246, 5.024, 5.085]}, "PBEsol": {"a_b_c_A": [5.233, 5.007, 5.066]}, "LDA": {"a_b_c_A": [5.191, 4.965, 5.02]}, "gap_eV": {"r²SCAN+rVV10": 3.12, "r²SCAN": 3.12, "PBEsol": 2.75, "LDA": 2.74, "HSE06": 4.22}, "last_filled_and_first_empty_levels'_shifts_from_the_polar_phase_eV": {"HSE06": [0.08, 0.04]}}, "tetragonal (P4₂/nmc)": {"search": "PET-MAD relaxed 67 starts, of which 67 kept this phase, and r²SCAN+rVV10 refined 9.", "r²SCAN+rVV10": {"a_b_c_A": [5.168, 5.093, 5.091], "volume_per_cation_site_A3": 33.5, "by_element": {"Nb": {"coordination": 5.4, "bond_A": 1.971, "bader_charge_e": 2.87}, "Hf": {"coordination": 6.7, "bond_A": 2.139, "bader_charge_e": 2.74}, "Ba": {"coordination": 7.9, "bond_A": 2.523, "bader_charge_e": 1.53}, "O": {"coordination": 3.3, "bond_A": 2.129, "bader_charge_e": -1.35}}, "rms_shift_from_the_pure_phase_A": 0.32, "share_of_Hf_and_Zr_with_eight_bonds_of_those_that_vacancies_allow": 0.34}, "r²SCAN": {"a_b_c_A": [5.192, 5.102, 5.101]}, "PBEsol": {"a_b_c_A": [5.161, 5.091, 5.088]}, "LDA": {"a_b_c_A": [5.106, 5.05, 5.048]}, "gap_eV": {"r²SCAN+rVV10": 3.72, "r²SCAN": 3.74, "PBEsol": 3.3, "LDA": 3.29, "HSE06": 4.83}, "last_filled_and_first_empty_levels'_shifts_from_the_polar_phase_eV": {"HSE06": [-0.34, 0.22]}}, "non-polar orthorhombic (Pbcn)": {"search": "PET-MAD relaxed 51 starts, of which 51 kept this phase, and r²SCAN+rVV10 refined 4.", "r²SCAN+rVV10": {"a_b_c_A": [5.704, 4.921, 5.204], "volume_per_cation_site_A3": 36.52, "by_element": {"Nb": {"coordination": 5.7, "bond_A": 2.009, "bader_charge_e": 2.89}, "Hf": {"coordination": 5.8, "bond_A": 2.081, "bader_charge_e": 2.73}, "Ba": {"coordination": 6.7, "bond_A": 2.533, "bader_charge_e": 1.56}, "O": {"coordination": 2.8, "bond_A": 2.076, "bader_charge_e": -1.35}}}, "r²SCAN": {"a_b_c_A": [5.743, 4.92, 5.227]}, "PBEsol": {"a_b_c_A": [5.707, 4.922, 5.201]}, "gap_eV": {"r²SCAN+rVV10": 3.75, "r²SCAN": 3.74, "PBEsol": 3.36, "HSE06": 4.86}, "last_filled_and_first_empty_levels'_shifts_from_the_polar_phase_eV": {"HSE06": [-0.4, 0.2]}}}, "r²SCAN+rVV10_structure_of_the_polar_phase": {"cell_A": [[10.5, 0.0, 0.0], [0.0, 10.075, 0.0], [0.0, 0.0, 10.129]], "fractional_positions": {"Nb": "0.0168 0.0077 0.0012; 0.5164 0.5133 0.4981", "Hf": "0.0155 0.0115 0.4996; 0.9807 0.2394 0.2482; 0.9787 0.2443 0.7522; 0.0144 0.5097 0.9980; 0.0144 0.5120 0.5052; 0.9843 0.7393 0.2489; 0.9864 0.7411 0.7492; 0.2364 0.0116 0.2502; 0.2325 0.0076 0.7503; 0.2671 0.2378 0.9953; 0.2650 0.2410 0.5080; 0.2313 0.5069 0.7495; 0.2644 0.7405 0.0033; 0.2637 0.7461 0.5008; 0.5175 0.0049 0.9943; 0.5160 0.0127 0.5007; 0.4877 0.2320 0.2420; 0.4843 0.2436 0.7509; 0.5163 0.5099 0.9992; 0.4866 0.7479 0.2529; 0.4811 0.7409 0.7508; 0.7348 0.0062 0.2502; 0.7331 0.0083 0.7485; 0.7642 0.2418 0.9985; 0.7661 0.2426 0.4988; 0.7344 0.5062 0.2502; 0.7326 0.5112 0.7496; 0.7640 0.7400 0.0040; 0.7680 0.7442 0.4995", "Ba": "0.2452 0.4978 0.2518", "O": "0.1320 0.1384 0.1197; 0.1174 0.1513 0.3749; 0.1317 0.1471 0.6291; 0.1080 0.1374 0.8773; 0.0449 0.3983 0.1638; 0.1783 0.4112 0.4782; 0.0547 0.4188 0.6986; 0.1838 0.4089 0.9340; 0.1151 0.6616 0.1144; 0.1081 0.6578 0.3882; 0.1327 0.6487 0.6295; 0.1179 0.6462 0.8730; 0.0612 0.9177 0.1774; 0.1829 0.9174 0.4333; 0.0653 0.9119 0.6810; 0.1811 0.9147 0.9358; 0.3867 0.0801 0.1224; 0.3697 0.1139 0.3747; 0.3827 0.1051 0.6254; 0.3666 0.1050 0.8716; 0.3232 0.2988 0.1704; 0.4327 0.3556 0.4340; 0.3142 0.3332 0.6924; 0.4364 0.3389 0.9307; 0.4015 0.6287 0.1135; 0.3890 0.6192 0.3950; 0.3848 0.6007 0.6281; 0.3635 0.6038 0.8746; 0.3087 0.8347 0.1909; 0.4290 0.8526 0.4286; 0.3141 0.8393 0.6806; 0.4287 0.8425 0.9245; 0.6329 0.1406 0.1231; 0.6187 0.1463 0.3758; 0.6327 0.1471 0.6252; 0.6178 0.1444 0.8740; 0.5595 0.4117 0.1821; 0.6776 0.4152 0.4371; 0.5619 0.4155 0.6758; 0.6830 0.4108 0.9272; 0.6396 0.6415 0.1268; 0.6189 0.6427 0.3768; 0.6310 0.6454 0.6228; 0.6148 0.6457 0.8748; 0.5717 0.9065 0.1743; 0.6800 0.9088 0.4267; 0.5659 0.9103 0.6799; 0.6859 0.9072 0.9271; 0.8855 0.1013 0.1198; 0.8655 0.1050 0.3743; 0.8811 0.1083 0.6242; 0.8672 0.1014 0.8767; 0.8035 0.3299 0.1844; 0.9292 0.3442 0.4272; 0.8117 0.3413 0.6790; 0.9259 0.3401 0.9278; 0.8790 0.6003 0.1258; 0.8646 0.6080 0.3748; 0.8810 0.6083 0.6266; 0.8650 0.6130 0.8751; 0.8172 0.8390 0.1807; 0.9298 0.8464 0.4310; 0.8173 0.8410 0.6813; 0.9392 0.8489 0.9365"}}, "notes_on_the_results": {"doubts": ["The cell that is listed as tetragonal is so only on average. It has distorted with the cell's own period, and only 34% of the Hf and Zr that could have eight bonds keep them. An undistorted tetragonal phase would lie higher.", "In LDA, the Pbcn phase relaxed to a structure nearer to the polar phase. It ended 0.12 Å rms from the pure polar phase, with 0 atoms over 0.7 Å from its sites, and 3% of the way to another variant of it."]}, "run_times": ["one phase's search with PET-MAD, and its r²SCAN+rVV10 relaxations in our DFT code, 20 runs (96 atoms): 159 to 1,632 s each on 8 vCPUs (AMD EPYC, AMD EPYC 9755, Intel Xeon).", "tighter r²SCAN+rVV10 relaxations of the phases in our DFT code, 15 runs (96 atoms): 63 to 122 s each on 8 vCPUs (AMD EPYC 9755).", "r²SCAN+rVV10 single points in our DFT code, with a search for lower electronic states and Bader charges (96 atoms): 1,493 s on 8 vCPUs (AMD EPYC).", "the phases, bands and saddle relaxed again in r²SCAN, in our DFT code, with steps from PET-MAD (96 atoms): 3,768 s on 8 vCPUs (AMD EPYC).", "tighter r²SCAN relaxations of the phases in our DFT code (96 atoms): 493 s on 8 vCPUs (AMD EPYC 9755).", "r²SCAN single points in our DFT code, with a search for lower electronic states (96 atoms): 1,354 s on 8 vCPUs (AMD EPYC 9755).", "the phases, bands and saddle relaxed again in PBEsol, in our DFT code, with steps from PET-MAD (96 atoms): 1,021 s on 8 vCPUs (AMD EPYC).", "tighter PBEsol relaxations of the phases in our DFT code (96 atoms): 370 s on 8 vCPUs (AMD EPYC 9755).", "PBEsol single points in our DFT code, with a search for lower electronic states (96 atoms): 334 s on 8 vCPUs (AMD EPYC 9755).", "the phases, bands and saddle relaxed again in LDA, in our DFT code, with steps from PET-MAD (96 atoms): 1,399 s on 8 vCPUs (AMD EPYC).", "tighter LDA relaxations of the phases in our DFT code (96 atoms): 236 s on 8 vCPUs (AMD EPYC 9755).", "LDA single points in our DFT code, with a search for lower electronic states (96 atoms): 251 s on 8 vCPUs (AMD EPYC 9755).", "HSE06 single points in our DFT code, with a search for lower electronic states, 2 runs (96 atoms): 82 to 95 s each on one H100.", "r²SCAN+rVV10 single points in our DFT code, with a search for lower electronic states, 3 runs (96 atoms): 303 to 432 s each on 8 vCPUs (AMD EPYC 9755)."]}